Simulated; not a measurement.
{"material": "amorphous SiO₂/largely crystalline HfO₂ with an oxide layer of 75% Pr and 25% Zr", "family": "dipole layers between amorphous silica and largely crystalline hafnia", "design": {"dopant": "Zr", "codopant": "Pr", "share": 75}, "added_cations_1e14_per_cm2": {"Pr": 5.44, "Zr": 1.81}, "method": "Learned potentials made this structure. NEP89 quenched the two films, and PET-MAD relaxed them, and then, with every mass set to 25 u, melted the middle of the stack at 5000 K, held it at 3200 K for 4.5 ps, cooled it to 1400 K in 9 ps and then to 100 K, and relaxed it. r²SCAN in our DFT code at 500 eV (PAW, Γ point, dipole correction) then relaxed it for up to 12 steps, towards 0.12 eV/Å. Atoms tagged 0 stayed where the potentials put them, and those tagged 2 moved as one body. The undoped stacks' and crystalline oxides' values were calculated beforehand in our DFT code, with the same PAW files. A threshold shift is the vacuum step of a blank, which is the same stack with a layer of HfO₂, less this stack's. The learned potential is poor for open 4f shells, so it melted La in place of Pr, and only the DFT relaxation tells the two apart. There Pr is trivalent, with its 4f electrons held in the core, so their levels are left out of the gap.", "check_against_measurements": "This method missed its check: for six elements, differences between mean shifts were 0.32 V off, where 0.25 was allowed and predicting no change gives 0.44. That supports a large change's direction, and not its size. The other quantities are unchecked. No measured shift was compared for Pr. No measured shift was compared for Zr.", "limits": "There is no silicon channel, gate metal or fixed charge, and the layer was put at the interface by hand. The potentials have no explicit long-range electrostatics. PET-MAD's energies favour large dipoles more than r²SCAN's do, so it probably exaggerates differences between layers. The slab's free faces can set its gap. The melt's height is fixed by an assumed volume for each oxide, which the added thickness mostly repeats.", "note": "This is one small glass. Its step scatters from glass to glass by 0.6 to 1.2 V, depending on the layer, so only the mean of many is a prediction. A state's shares are as our DFT code divides it among the atoms, and another division would give other shares.", "caution": "Some of these results are doubtful; see the notes after them.", "zero_of_the_shifts": "The blank only adds HfO₂ to HfO₂, which should shift nothing, yet its vacuum step lies 0.26 ± 0.05 V from that of the stack with no layer, for an unknown cause. So the zero of these shifts is unsure by about that much, and those from the blank were mostly more negative than the measured ones.", "threshold_shift_of_all_cells_V": {"mean": -0.411, "standard_error": 0.062, "cells": 128, "mean_from_the_stack_with_no_layer": -0.146}, "r2SCAN": {"vacuum_step_hafnia_less_silica_eV": -2.399, "slab_gap_eV": 3.989, "highest_filled_state_shares": {"Si": 0.03, "O": 0.95, "Hf": 0.0, "Pr": 0.02, "Zr": 0.0}, "lowest_empty_state_shares": {"Si": 0.0, "O": 0.4, "Hf": 0.6, "Pr": 0.0, "Zr": 0.0}, "threshold_shift_V": 0.546, "largest_force_left_eV_per_angstrom": 0.036, "dopants": {"Pr": {"effective_coordination_number": 5.6, "oxygen_bond_angstrom": 2.431, "share_of_its_oxygens_on_Si": 0.52, "share_of_its_oxygens_on_Hf": 0.52}, "Zr": {"effective_coordination_number": 5.22, "oxygen_bond_angstrom": 2.101, "share_of_its_oxygens_on_Si": 0.5, "share_of_its_oxygens_on_Hf": 0.42}}, "Si_O_Si_bridges": 40, "oxygens_on_one_Si": 16, "O_O_bonds": 0}, "structure_from_the_learned_potentials": {"cell_angstrom": [10.5, 10.5, 29.0], "elements": "Si Si Si O O O O O Si O O O O O O O O O Si O Si O O O Si O O O O O Si O Si O O Si Si O Si Si Si O O O Si O O O Si O O Si O Si Si O O O O O O O O Si O O O Si Si O Si Si Hf O O Hf Hf O Hf O O O O O O Hf O Hf O Hf Hf O O Hf Hf O O O O Hf O O Hf O O O O Hf Hf Hf O Hf O O O O O Hf O O O O O Hf O Hf Hf O Hf O O O Hf O Hf O O O O O Hf O O O Pr O O O O Zr O Pr Pr O Pr Pr O Pr Zr O O O O O O", "tags": "101000110010010110110100101010110101100011110110011011010001100101011000122122212221121222221212122211121121112211112121112121221111222221211121111111111111111111111", "positions_angstrom": [[6.219, 7.624, 11.007], [5.356, 6.507, 5.707], [5.198, 2.545, 8.861], [4.18, 5.397, 5.546], [1.628, 4.806, 5.474], [1.114, 8.47, 7.641], [4.795, 2.069, 10.383], [5.105, 4.102, 12.114], [8.049, 5.33, 5.918], [6.78, 2.412, 8.371], [2.936, 7.409, 13.783], [6.089, 2.103, 5.855], [2.906, 4.525, 7.77], [2.817, 2.9, 12.205], [0.042, 10.028, 5.842], [7.039, 5.323, 13.366], [7.574, 8.548, 11.206], [6.75, 5.894, 5.113], [3.614, 5.332, 8.922], [7.025, 10.441, 13.06], [1.043, 8.726, 6.048], [5.529, 8.051, 9.604], [2.514, 9.02, 5.489], [9.442, 9.755, 8.175], [0.394, 1.985, 9.38], [4.476, 9.098, 7.393], [5.342, 7.775, 12.316], [7.927, 3.803, 6.427], [1.478, 9.322, 12.463], [8.487, 1.21, 6.624], [8.207, 5.58, 16.779], [0.842, 0.946, 10.629], [0.017, 8.71, 8.798], [7.518, 3.65, 11.251], [3.513, 2.834, 5.833], [0.494, 10.039, 11.357], [8.123, 9.378, 12.485], [0.571, 7.324, 5.388], [4.574, 1.642, 6.206], [4.758, 7.742, 8.227], [4.396, 2.659, 11.858], [9.511, 10.171, 12.048], [4.971, 1.66, 13.024], [4.666, 9.817, 14.271], [0.358, 5.767, 5.827], [9.324, 2.331, 9.743], [0.715, 9.01, 10.167], [5.62, 6.753, 7.289], [9.351, 6.058, 8.353], [1.25, 3.297, 9.745], [8.918, 4.909, 9.373], [4.083, 9.208, 5.812], [4.931, 4.203, 8.926], [8.932, 3.729, 10.458], [9.804, 0.37, 7.046], [9.655, 7.388, 9.167], [4.896, 7.964, 5.088], [0.142, 5.61, 7.448], [4.504, 1.344, 7.811], [6.116, 1.168, 15.329], [0.502, 7.544, 14.154], [0.369, 1.413, 7.751], [4.37, 0.25, 5.388], [6.55, 4.798, 11.908], [9.456, 5.36, 5.092], [9.302, 5.74, 15.647], [3.315, 7.041, 8.393], [1.626, 7.721, 12.915], [5.71, 0.474, 13.861], [8.207, 6.273, 7.239], [3.06, 4.377, 6.146], [7.349, 2.369, 6.835], [6.227, 7.43, 18.221], [9.903, 5.188, 23.856], [6.406, 7.995, 23.912], [8.163, 0.201, 19.772], [1.157, 9.146, 23.481], [9.905, 10.438, 23.857], [8.154, 3.896, 23.485], [1.254, 6.2, 18.23], [1.155, 7.676, 22.09], [1.153, 5.152, 21.898], [2.904, 5.189, 23.852], [6.521, 3.901, 19.952], [9.855, 3.828, 19.682], [2.905, 1.313, 22.382], [1.072, 1.038, 18.106], [8.157, 9.145, 23.485], [6.402, 2.746, 23.913], [6.404, 1.309, 22.387], [1.154, 3.896, 23.48], [8.152, 2.425, 22.099], [2.889, 3.597, 19.952], [2.906, 6.562, 22.382], [8.131, 4.99, 19.772], [4.663, 10.402, 21.9], [5.951, 8.65, 16.548], [2.906, 7.999, 23.907], [4.66, 5.153, 21.9], [4.655, 3.896, 23.482], [2.925, 0.837, 20.092], [10.124, 2.658, 15.941], [0.968, 10.476, 19.78], [8.156, 7.675, 22.096], [1.002, 10.459, 15.028], [4.565, 3.405, 18.078], [8.154, 5.149, 21.902], [3.026, 7.342, 18.605], [10.259, 7.632, 18.628], [2.871, 2.294, 18.226], [4.658, 7.677, 22.094], [9.903, 1.31, 22.385], [4.658, 6.084, 18.275], [1.08, 4.54, 13.747], [9.956, 6.344, 20.235], [6.584, 6.511, 20.106], [8.154, 10.4, 21.902], [6.896, 10.443, 16.803], [6.404, 5.186, 23.859], [9.898, 1.215, 20.27], [1.603, 8.691, 19.142], [8.363, 6.686, 18.097], [1.153, 10.402, 21.898], [10.039, 9.129, 15.111], [9.908, 7.998, 23.908], [4.776, 10.405, 19.708], [4.659, 9.146, 23.483], [1.153, 2.425, 22.091], [1.179, 4.776, 19.752], [8.329, 4.201, 17.66], [6.352, 1.006, 20.29], [8.455, 10.025, 15.851], [6.406, 6.56, 22.386], [4.656, 2.427, 22.093], [9.904, 6.561, 22.384], [6.405, 10.436, 23.861], [2.906, 10.439, 23.851], [1.295, 3.606, 17.977], [2.903, 2.748, 23.906], [6.922, 9.426, 18.755], [4.696, 4.655, 19.761], [4.582, 8.493, 19.216], [9.905, 2.748, 23.91], [9.665, 9.298, 19.541], [3.135, 10.01, 15.967], [8.586, 8.356, 13.662], [10.003, 4.163, 11.622], [3.936, 5.213, 15.239], [2.897, 6.166, 20.276], [1.597, 4.455, 11.476], [3.01, 2.182, 16.115], [5.204, 3.628, 15.921], [1.31, 2.345, 14.503], [6.642, 5.909, 16.473], [5.204, 7.21, 14.444], [9.411, 5.886, 13.297], [3.036, 5.307, 10.403], [1.784, 5.986, 15.593], [9.909, 2.578, 17.821], [4.391, 0.573, 17.882], [6.631, 6.044, 10.86], [8.193, 1.214, 18.02], [1.096, 6.565, 11.906], [3.031, 7.801, 16.651], [10.476, 8.181, 16.748]]}, "structure_after_r2SCAN": {"cell_angstrom": [10.5, 10.5, 29.0], "elements": "Si Si Si O O O O O Si O O O O O O O O O Si O Si O O O Si O O O O O Si O Si O O Si Si O Si Si Si O O O Si O O O Si O O Si O Si Si O O O O O O O O Si O O O Si Si O Si Si Hf O O Hf Hf O Hf O O O O O O Hf O Hf O Hf Hf O O Hf Hf O O O O Hf O O Hf O O O O Hf Hf Hf O Hf O O O O O Hf O O O O O Hf O Hf Hf O Hf O O O Hf O Hf O O O O O Hf O O O Pr O O O O Zr O Pr Pr O Pr Pr O Pr Zr O O O O O O", "tags": "101000110010010110110100101010110101100011110110011011010001100101011000122122212221121222221212122211121121112211112121112121221111222221211121111111111111111111111", "positions_angstrom": [[6.434, 7.751, 10.967], [5.356, 6.507, 5.707], [5.213, 2.572, 8.81], [4.18, 5.397, 5.546], [1.628, 4.806, 5.474], [1.114, 8.47, 7.641], [4.848, 2.137, 10.339], [5.2, 4.254, 12.031], [8.049, 5.33, 5.918], [6.78, 2.412, 8.371], [3.144, 7.423, 13.428], [6.089, 2.103, 5.855], [2.906, 4.525, 7.77], [2.924, 3.001, 12.085], [0.042, 10.028, 5.842], [7.204, 5.165, 13.458], [7.775, 8.74, 11.015], [6.75, 5.894, 5.113], [3.684, 5.342, 8.867], [7.162, 10.581, 12.887], [1.043, 8.726, 6.048], [5.604, 7.973, 9.589], [2.514, 9.02, 5.489], [9.442, 9.755, 8.175], [0.437, 2.048, 9.328], [4.476, 9.098, 7.393], [5.642, 8.045, 12.294], [7.927, 3.803, 6.427], [1.797, 9.439, 12.239], [8.487, 1.21, 6.624], [8.755, 5.794, 16.509], [0.975, 1.037, 10.552], [0.017, 8.71, 8.798], [7.563, 3.649, 11.229], [3.513, 2.834, 5.833], [0.667, 10.158, 11.303], [8.252, 9.479, 12.381], [0.571, 7.324, 5.388], [4.574, 1.642, 6.206], [4.758, 7.742, 8.227], [4.507, 2.801, 11.774], [9.759, 10.233, 12.185], [5.117, 1.854, 12.963], [4.872, 10.078, 14.323], [0.358, 5.767, 5.827], [9.378, 2.333, 9.773], [0.665, 9.075, 10.161], [5.62, 6.753, 7.289], [9.351, 6.058, 8.353], [1.259, 3.388, 9.658], [8.884, 4.878, 9.31], [4.083, 9.208, 5.812], [4.999, 4.234, 8.815], [8.974, 3.75, 10.438], [9.804, 0.37, 7.046], [9.68, 7.373, 9.18], [4.896, 7.964, 5.088], [0.142, 5.61, 7.448], [4.504, 1.344, 7.811], [6.544, 1.445, 15.087], [0.704, 7.719, 13.817], [0.369, 1.413, 7.751], [4.37, 0.25, 5.388], [6.706, 4.839, 11.943], [9.456, 5.36, 5.092], [9.851, 5.943, 15.382], [3.315, 7.041, 8.393], [1.844, 7.814, 12.593], [5.913, 0.673, 13.756], [8.207, 6.273, 7.239], [3.06, 4.377, 6.146], [7.349, 2.369, 6.835], [6.831, 7.682, 17.913], [10.552, 5.434, 23.496], [7.055, 8.241, 23.552], [8.796, 0.424, 19.415], [1.805, 9.392, 23.121], [10.554, 10.684, 23.498], [8.802, 4.141, 23.125], [1.835, 6.428, 17.824], [1.804, 7.922, 21.73], [1.802, 5.397, 21.538], [3.552, 5.434, 23.492], [7.171, 4.145, 19.627], [10.479, 4.098, 19.437], [3.554, 1.558, 22.022], [1.807, 1.169, 17.701], [8.806, 9.391, 23.125], [7.05, 2.991, 23.553], [7.053, 1.555, 22.027], [1.803, 4.142, 23.12], [8.801, 2.67, 21.739], [3.564, 3.869, 19.62], [3.554, 6.808, 22.022], [8.77, 5.253, 19.446], [5.312, 10.647, 21.54], [6.569, 8.85, 16.271], [3.554, 8.244, 23.548], [5.309, 5.398, 21.54], [5.304, 4.142, 23.122], [3.567, 1.084, 19.774], [10.643, 2.942, 15.742], [1.626, 10.702, 19.414], [8.804, 7.921, 21.736], [1.331, 10.758, 14.635], [5.231, 3.669, 17.693], [8.803, 5.394, 21.542], [3.642, 7.535, 18.186], [10.875, 7.894, 18.221], [3.564, 2.567, 17.894], [5.306, 7.922, 21.734], [10.551, 1.556, 22.025], [5.277, 6.335, 17.928], [1.319, 4.749, 13.475], [10.605, 6.634, 19.872], [7.198, 6.748, 19.795], [8.803, 10.645, 21.542], [7.34, 10.72, 16.518], [7.053, 5.432, 23.499], [10.556, 1.462, 19.868], [2.244, 8.963, 18.639], [8.963, 6.952, 17.762], [1.802, 10.647, 21.538], [10.38, 9.412, 14.686], [10.557, 8.243, 23.548], [5.426, 10.619, 19.376], [5.307, 9.392, 23.123], [1.801, 2.671, 21.731], [1.816, 5.026, 19.409], [8.956, 4.448, 17.416], [6.996, 1.254, 19.952], [8.87, 10.328, 15.493], [7.055, 6.805, 22.026], [5.304, 2.672, 21.733], [10.553, 6.806, 22.024], [7.054, 10.682, 23.501], [3.555, 10.684, 23.491], [1.886, 3.78, 17.74], [3.552, 2.994, 23.546], [7.469, 9.672, 18.491], [5.364, 4.896, 19.384], [5.141, 8.72, 18.872], [10.554, 2.993, 23.55], [10.311, 9.533, 19.19], [3.204, 10.292, 15.959], [8.666, 8.402, 13.522], [10.039, 4.292, 11.553], [4.232, 5.437, 15.042], [3.483, 6.44, 19.909], [1.662, 4.583, 11.344], [3.55, 2.405, 15.818], [5.744, 3.931, 15.409], [1.828, 2.577, 14.273], [7.19, 6.076, 16.218], [5.346, 7.534, 14.434], [9.57, 6.088, 13.08], [3.218, 5.324, 10.382], [2.05, 6.228, 15.251], [10.465, 2.822, 17.592], [5.005, 0.797, 17.571], [6.958, 6.18, 11.039], [8.776, 1.433, 17.692], [1.191, 6.703, 11.597], [3.602, 8.01, 16.233], [11.032, 8.546, 16.349]]}, "notes_on_the_results": {"known_limit": "Where our DFT code holds a lanthanide's 4f shell in the core, it uses pslibrary's PAW files with an added f projector. That projector was set by agreement with VASP, so a repeat in VASP isn't wholly independent. "}, "run_times": ["melt and quench of 2 cells with the learned potential PET-MAD, 64 runs (165 atoms): 2,134 to 5,197 s each on 4 vCPUs (AMD EPYC, Intel Xeon).", "r²SCAN relaxation in our DFT code, 128 runs (165 atoms): 143 to 984 s each on 16 vCPUs (AMD EPYC, Intel Xeon).", "HSE06 single point in our DFT code, 4 runs (165 atoms): 661 to 1,002 s each on 16 vCPUs (AMD EPYC, Intel Xeon)."]}